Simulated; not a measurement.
{"formula": "K2FeMo2O8·2H2O", "space_group": "P-1", "property": "electric field gradients and quadrupole couplings", "method": {"name": "r²SCAN+U (U = 2.5 eV on Fe and 2.7 eV on Mo)", "program": "dft", "known_error": "In our tests on 74 crystals, none a known magnet or with a U, 83 quadrupole couplings lay typically 10% from the measured ones, but small ones can be far off, and in four salts with nearly degenerate d orbitals Fe's Mössbauer splittings were mostly 1.6 to 3 times too large."}, "notes": ["The gradients are for atoms at rest. Vzz is the tensor's principal value of largest size. A coupling is the size of eQVzz/h, for the isotope's tabulated quadrupole moment Q (Stone, IAEA, INDC(NDS)-0833, 2021). A site's number counts its element's sites in the structure's order.", "The gradients are those of the magnetic state, whose order, uneven filling of the orbitals or slight distortion can give a site a gradient or an asymmetry that the structure's symmetry forbids. Where it makes a site's atoms differ, the largest is given. An NQR line leaves out the hyperfine field of that order, which would split it.", "Our tests had no ²H. Where water or a CH₃, NH₃ or NH₄ group turns, a measured coupling is an average, and can be far smaller.", "The remaining notes are on the crystal's structure and ground state.", "In our tests on oxides, the gap in r²SCAN with a U missed measured ones by 0.5 eV on average, and was about as often too wide as too narrow.", "r²SCAN+U can choose the wrong magnetic order, or give one to a crystal that really has none."], "caution": "Some of these results are doubtful; see the notes after them.", "structure": {"cell": {"a": 5.921, "b": 6.44, "c": 7.634, "alpha": 111.48, "beta": 97.59, "gamma": 104.63}, "sites": [["K", "2i", 0.2861, 0.6798, 0.257], ["Fe", "1a", 0, 0, 0], ["Mo", "2i", 0.3561, 0.6955, 0.7625], ["O", "2i", 0.0379, -0.0088, 0.2856], ["O", "2i", 0.1326, 0.7187, 0.9009], ["O", "2i", 0.2755, 0.4054, 0.5854], ["O", "2i", 0.3605, 0.2404, 0.082], ["O", "2i", 0.3758, 0.8923, 0.6515], ["H", "2i", 0.1222, 0.024, 0.6911], ["H", "2i", 0.1391, 0.143, 0.3935]], "relaxed_in": "r²SCAN+U (U = 2.5 eV on Fe and 2.7 eV on Mo)", "starting_structure": "a calculated one from the Open Quantum Materials Database"}, "values": {"sites": {"K": {"Vzz_1e21_V_per_m2": 1.79, "asymmetry": 0.84, "Vzz_axis": "at 53° to its shortest bond (to O)", "isotope": "39K", "quadrupole_coupling_size_MHz": 2.61, "highest_NQR_line_MHz": 1.45}, "Fe": {"Vzz_1e21_V_per_m2": 18.2, "asymmetry": 0.03}, "Mo": {"Vzz_1e21_V_per_m2": -0.95, "asymmetry": 0.85, "isotope": "95Mo", "quadrupole_coupling_size_MHz": 0.505, "highest_NQR_line_MHz": 0.137}, "O1": {"Vzz_1e21_V_per_m2": -12.5, "asymmetry": 0.81, "isotope": "17O", "quadrupole_coupling_size_MHz": 7.71, "highest_NQR_line_MHz": 2.11}, "O2": {"Vzz_1e21_V_per_m2": 3.06, "asymmetry": 0.28, "isotope": "17O", "quadrupole_coupling_size_MHz": 1.9, "highest_NQR_line_MHz": 0.56}, "O3": {"Vzz_1e21_V_per_m2": 2.09, "asymmetry": 0.31, "isotope": "17O", "quadrupole_coupling_size_MHz": 1.29, "highest_NQR_line_MHz": 0.381}, "O4": {"Vzz_1e21_V_per_m2": 2.62, "asymmetry": 0.36, "isotope": "17O", "quadrupole_coupling_size_MHz": 1.62, "highest_NQR_line_MHz": 0.475}, "O5": {"Vzz_1e21_V_per_m2": 1.51, "asymmetry": 0.83, "isotope": "17O", "quadrupole_coupling_size_MHz": 0.934, "highest_NQR_line_MHz": 0.254}, "H1": {"Vzz_1e21_V_per_m2": 3.73, "asymmetry": 0.1, "isotope": "2H", "quadrupole_coupling_size_MHz": 0.258, "highest_NQR_line_MHz": 0.2}, "H2": {"Vzz_1e21_V_per_m2": 3.11, "asymmetry": 0.12, "isotope": "2H", "quadrupole_coupling_size_MHz": 0.215, "highest_NQR_line_MHz": 0.168}}}, "ground_state": {"method": "r²SCAN+U", "program": "dft", "energy_above_hull_meV_per_atom": 0, "magnetic_order": "ferromagnetic", "kind_of_order_is_decided_in_this_method": false}, "notes_on_the_results": {"notes": ["Where the asymmetry is near 1, Vzz's sign and axis say little.", "The remaining notes are on the crystal's structure and ground state.", "The magnetic order is undecided, since the lowest states are too close to rank with confidence.", "The electrons with a U may settle in several states, and this is the lowest that a search found in this cell."]}, "run_times": {"this_property": ["r²SCAN+U single point with electric field gradients (19 atoms, 192 k-points, spin-polarised): 57 s on 16 vCPUs (Intel Xeon)."]}}